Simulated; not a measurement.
{"formula": "LaCo2SbAs", "space_group": "P4/nmm", "property": "Bader charges", "method": {"name": "r²SCAN, with Bader's analysis of the density", "program": "our DFT code", "known_error": "In our tests on over 100 crystals, our DFT code's and VASP's mean charges of an element differed by 0.01 e in the median, and by about 0.3 e at most, in perchlorates, where our DFT code's match a calculation with all the electrons."}, "notes": ["A Bader charge is not an oxidation state: in a salt it's usually smaller, and in an alloy it also counts how the atoms share the space.", "Our own script averages the atoms' charges, and gives any maximum of the density on a bond between two like atoms of a non-metal or metalloid to those atoms.", "Electrons between the atoms, as in an electride, count as an atom's unless the density has a maximum there.", "The values leave out spin–orbit coupling.", "The remaining notes are on the crystal's structure and ground state.", "r²SCAN puts the magnetic metals Cr, Fe and Co too low in energy beside many of their compounds, so one that has been made can seem unstable, most of all where that element is among its competing phases.", "r²SCAN can give a metal moments that are too large, or that the real one lacks, and can choose the wrong order."], "caution": "The crystal's structure or ground state is in some doubt; see the notes after the results.", "values": {"mean_charges_e": {"La": 1.53, "Co": -0.14, "Sb": -0.64, "As": -0.6}, "mean_basin_volumes_Å3": {"La": 20.9, "Co": 14.2, "Sb": 25.2, "As": 18.5}}, "structure": {"origin_choice": 2, "cell": {"a": 4.349, "c": 9.833}, "sites": [["La", "2c", 0.25, 0.25, 0.2677], ["Co", "2a", 0.75, 0.25, 0], ["Co", "2c", 0.25, 0.25, 0.5971], ["Sb", "2c", 0.25, 0.25, 0.8593], ["As", "2b", 0.75, 0.25, 0.5]], "relaxed_in": "r²SCAN", "starting_structure": "a calculated one from the Open Quantum Materials Database"}, "ground_state": {"method": "r²SCAN", "program": "our DFT code", "energy_above_hull_meV_per_atom": 137, "magnetic_order": "ferromagnetic", "kind_of_order_is_decided_in_this_method": false}, "notes_on_the_results": {"notes": ["The remaining notes are on the crystal's structure and ground state.", "The magnetic order is undecided, since the lowest states are too close to rank with confidence.", "A distortion to a lower symmetry strains the crystal by up to 1.1%, which is averaged out in the structure that is given."]}, "run_times": {"this_property": ["Our DFT code, r²SCAN single point with Bader charges (20 atoms, 243 k-points, spin-polarised): 1.7 min on 16 vCPUs (AMD EPYC)."]}}